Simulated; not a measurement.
{"title": "Later ligand exchange, on amorphous SiO₂ with 4.1 OH per nm²: first HfI₄ binds at O–H and loses I as HI; and in this step the grafted group loses I as HI to another O–H", "sort": "later ligand exchange", "process": "Steps of this sort occur in a precursor's half-cycle of atomic layer deposition. These molecules and this surface are one of many combinations that were calculated for comparison, and need not be a working process.", "equation": "O–H* + O–HfI₃* → (O)₂HfI₂* + HI", "notation": "A star marks what is bound to the surface. The atoms before a grafted atom count the surface's hydrogens that its ligands have taken, and it may be bonded to more.", "surface": "amorphous SiO₂ with 4.1 OH per nm², carrying the product of O–H* + HfI₄ → O–HfI₃* + HI. Its Hf atom is bonded to one O and one OH of the face's own", "molecules": ["HfI₄, hafnium tetraiodide", "HI, hydrogen iodide"], "series": [{"series": "on several surfaces: first HfI₄ binds at X–H and loses I as HI; and in this step the grafted group loses I as HI to another X–H", "what_changes": "the surface", "here": "amorphous SiO₂ with 4.1 OH per nm²"}, {"series": "on amorphous SiO₂ with 4.1 OH per nm²: first MI₄ binds at O–H and loses I as HI; and in this step the grafted group loses I as HI to another O–H", "what_changes": "the central atom M", "here": "Hf"}, {"series": "on amorphous SiO₂ with 4.1 OH per nm²: first HfL₄ binds at O–H and loses L as HL; and in this step the grafted group loses L as HL to another O–H", "what_changes": "the ligand L", "here": "I"}], "method": {"slab": "The slab was cut from a glass that the learned potential PET-MAD-S 1.6 quenched from the melt, and that r²SCAN+rVV10 relaxed to zero stress. Its lower part is held, and the cut bonds there are capped with H or OH. That potential chose which silanols to condense, and annealed the top, and r²SCAN+rVV10 then chose among several forms. This is one patch of 1.5 nm² of one glass, whose sites differ from each other and from other patches'. It has strained small rings, and hollows about 5 Å deep. The first exchange was kept to silanols with another Si's within 3.2 Å, so that a second is in reach. For this record DFT relaxed all but the 34 held atoms of the slab's 104 (HfSi₂₉H₁₁O₆₀I₃), in a periodic cell of 12.05 by 12.04 Å at 91° (1.45 nm²) that is 27.5 Å high.", "dft": "Plane-wave PAW DFT in our DFT code, with a cutoff of 540 eV (around which the plane waves fade out), the Γ point alone, Gaussian smearing of 0.01 eV and a dipole correction. Each gas is one molecule in a box, at the same cutoff. Structures were converged on r²SCAN+rVV10's own forces, to 0.03 eV/Å unless a doubt says otherwise, by our optimiser, in which a learned potential only chooses the next point. Each energy is then a single point with a search for lower electronic states, magnetic ones included. The values in HSE06-D3(BJ), rev-vdW-DF2, RPBE and ωB97M-V are such single points on r²SCAN+rVV10's structures, and not those methods' own minima or saddles. RPBE has no dispersion term, so can put a state that dispersion binds, as it does a large adsorbed molecule, far too high.", "search": "Paths were searched with the potential PET-MAD (PET-MAD-S 1.6, learned from r²SCAN without spin), with D3(BJ) added. From 12 choices of reacting atoms it relaxed 208 poses with the bonds half made, tried to climb from 32 of them to saddles, and drove the bonds from 20 other starts, and found 39 paths, repeats included. The choices were of these sorts: at an OH bonded to one Hf and one Si, with that group's own hydrogen; at an OH bonded to one Si, with that group's own hydrogen; at an OH bonded to one Hf and one Si, with the proton of a neighbour, an OH bonded to one Si. A second learned potential made 176 further searches for saddles. The path that is given began as the second potential's proposal. 10 of the lowest paths were then tried in DFT. The record gives one that runs downhill from the gas if there is one, and otherwise the lowest, preferring those without side reactions. Each saddle has a negative curvature in DFT, and was followed down on both sides. A lower path, or another reaction altogether, may exist.", "zero_point_terms": "They are harmonic, from the vibrations of 10 atoms at and around the reacting bonds, with all the others held. Each is for r²SCAN+rVV10's own states, and needn't suit a method whose value is between others.", "warnings": "The optimiser's points go through the program's interface for dynamics, which can warn of a trajectory's energy whenever the search jumps to an unrelated structure. A real change of electronic state at a given structure shows against its single point, and is then listed as a doubt."}, "known_errors": ["This sort of step missed our check against measurements. Against 4 measured apparent activation energies, of silanes with silica's OH and of water with Al–CH₃, with zero-point terms added, r²SCAN+rVV10 was off by 0.27 eV on average (31% of their mean size), and too low in 2. On the same structures the error was 0.26 eV (30%) in HSE06-D3(BJ), 0.28 eV (33%) in rev-vdW-DF2, 0.48 eV (56%) in RPBE. Of 5 differences over 0.3 eV between those cases, r²SCAN+rVV10 had the right sign in 3, and was off by 0.45 eV (55%) on average. One reference was measured in supercritical CO₂, and one is our slope through two measured rates. No barrier of a metal precursor, or on a nitride, was checked. As a rough test of energies, one molecule's ligand exchanges in r²SCAN+rVV10 released this share of a whole cycle's measured heat, which includes the film's condensation: 72% for Al₂O₃.", "In 97 random steps of this kind, searched with one potential, a second search with twice the tries found a path more than 0.1 eV lower, or one with no barrier, in 16, where barriers averaged 0.9 eV. Three slower ones hadn't ended, and neither search can find a mechanism that wasn't among its routes.", "On our structures, mostly of non-metals, VASP's single points repeated 133 of r²SCAN+rVV10's barriers to 0.008 eV on average (1% of their mean size), and 159 reaction energies to 0.012 eV (1%). A finer k-mesh moved such values by under 0.01 eV on average (under 1%), and by 0.17 eV at most.", "Energies are electronic ones, extrapolated to no smearing, with no zero-point, thermal or entropy terms and no spin–orbit coupling. They hold for this slab and coverage, and the slab's size wasn't varied for this case."], "reacting_bonds": {"site_and_mechanism": "at an OH bonded to one Hf and one Si, with the proton of a neighbour, an OH bonded to one Si", "bonds_to_form": ["H95–I104"], "bonds_to_break": ["O94–H95"], "pairs_that_the_search_drew_together": ["H98–O94"], "bonds_free_to_break_or_stay": ["Hf101–I104", "O96–H98"]}, "outcome": "One saddle was found on the path. The path's largest rise is from the surface before the step to the products apart.", "values": [{"quantity": "barrier", "definition": "The energy of the saddle less that of the surface before the step. The path itself starts 0.10 eV above the latter, and no barrier between those two was calculated.", "eV": {"r²SCAN+rVV10": 0.57, "HSE06-D3(BJ)": 0.6, "rev-vdW-DF2": 0.53, "RPBE": 0.88, "ωB97M-V": 0.65}, "agreement": "The slab's 4 methods with dispersion span 0.12 eV, or 21% of r²SCAN+rVV10's value.", "zero_point_term_to_add_eV": {"r²SCAN+rVV10": -0.19}}, {"quantity": "reverse barrier", "definition": "The energy of the saddle less that of the path's end.", "eV": {"r²SCAN+rVV10": 0.33, "HSE06-D3(BJ)": 0.36, "rev-vdW-DF2": 0.33, "RPBE": 0.41, "ωB97M-V": 0.49}, "agreement": "The slab's 4 methods with dispersion span 0.16 eV, or 48% of r²SCAN+rVV10's value.", "zero_point_term_to_add_eV": {"r²SCAN+rVV10": -0.05}}, {"quantity": "largest rise", "definition": "Each method's own largest rise from one state to a later one, between the reactants and the products, among the states that it calculated. In r²SCAN+rVV10 it's from the surface before the step to the products apart.", "eV": {"r²SCAN+rVV10": 0.67, "HSE06-D3(BJ)": 0.77, "rev-vdW-DF2": 0.57, "RPBE": 0.88, "ωB97M-V": 0.65}, "agreement": "The slab's 4 methods with dispersion span 0.20 eV, or 30% of r²SCAN+rVV10's value.", "zero_point_term_to_add_eV": {"r²SCAN+rVV10": -0.18}}, {"quantity": "reaction energy", "definition": "The energy of the products apart less that of the surface before the step. It's negative where the step releases energy. The surface after was relaxed from this path's end, and may not be in its lowest form.", "eV": {"r²SCAN+rVV10": 0.67, "HSE06-D3(BJ)": 0.77, "rev-vdW-DF2": 0.57, "RPBE": 0.32, "ωB97M-V": 0.64}, "agreement": "The slab's 4 methods with dispersion agree on the sign, and span 0.20 eV, or 30% of r²SCAN+rVV10's value. RPBE, without dispersion, has the same sign as r²SCAN+rVV10.", "zero_point_term_to_add_eV": {"r²SCAN+rVV10": -0.18}}, {"quantity": "reaction energy to the lowest product found", "definition": "The same equation's energy, to the lowest product of a separate search over sites and conformers, which a learned potential proposed and DFT relaxed. No path to that product was calculated. This case's series take this value. Its route or site, before it relaxed: at an OH bonded to one Hf and one Si, with that group's own hydrogen. In it O96 is bonded to Si72 and Hf101; Hf101 is bonded to O96, O97, I102 and I104.", "eV": {"r²SCAN+rVV10": 0.6, "HSE06-D3(BJ)": 0.64, "rev-vdW-DF2": 0.44, "RPBE": 0.07, "ωB97M-V": 0.57}, "agreement": "The slab's 4 methods with dispersion agree on the sign, and span 0.20 eV, or 33% of r²SCAN+rVV10's value. RPBE, without dispersion, has the same sign as r²SCAN+rVV10."}, {"quantity": "reaction energy before anything leaves", "definition": "The energy of the path's end less that of the surface before the step.", "eV": {"r²SCAN+rVV10": 0.24, "HSE06-D3(BJ)": 0.24, "rev-vdW-DF2": 0.2, "RPBE": 0.48, "ωB97M-V": 0.17}, "agreement": "The slab's 4 methods with dispersion agree on the sign, and span 0.07 eV, or 29% of r²SCAN+rVV10's value. RPBE, without dispersion, has the same sign as r²SCAN+rVV10.", "zero_point_term_to_add_eV": {"r²SCAN+rVV10": -0.14}}, {"quantity": "desorption energy of what leaves", "definition": "The energy of the products apart less that of the path's end. It includes the surface's relaxation afterwards, and no barrier to it was searched for.", "eV": {"r²SCAN+rVV10": 0.44, "HSE06-D3(BJ)": 0.53, "rev-vdW-DF2": 0.36, "RPBE": -0.15, "ωB97M-V": 0.47}, "agreement": "The slab's 4 methods with dispersion agree on the sign, and span 0.17 eV, or 39% of r²SCAN+rVV10's value. RPBE, without dispersion, has the opposite sign to r²SCAN+rVV10.", "zero_point_term_to_add_eV": {"r²SCAN+rVV10": -0.04}}], "rate_constants": {"about": "log₁₀ of rates in s⁻¹ over one saddle at one site, by harmonic transition-state theory. Each takes its method's energies, and r²SCAN+rVV10's quantum vibrations of the atoms that the zero-point terms cover, with those under 50 cm⁻¹ raised to that. The spread is that of the methods with dispersion. It isn't the whole error, since tunnelling, other paths, anharmonic motion and the other atoms' entropy are left out. None is given where a barrier is too low for the theory, or from a molecule that the method binds by under 3kT. They haven't been checked against measurements, and aren't rates of growth or etching.", "tables": [{"of": "From the surface before the step over the saddle. The products lie above this saddle, so the whole step can be far slower.", "rates": [{"celsius": 100, "log10_per_second": {"r²SCAN+rVV10": 7.7, "HSE06-D3(BJ)": 7.2, "rev-vdW-DF2": 8.2, "RPBE": 3.5, "ωB97M-V": 6.6}, "spread_in_decades": 1.6}, {"celsius": 200, "log10_per_second": {"r²SCAN+rVV10": 8.9, "HSE06-D3(BJ)": 8.5, "rev-vdW-DF2": 9.3, "RPBE": 5.5, "ωB97M-V": 8.0}, "spread_in_decades": 1.3}, {"celsius": 300, "log10_per_second": {"r²SCAN+rVV10": 9.6, "HSE06-D3(BJ)": 9.3, "rev-vdW-DF2": 10.0, "RPBE": 6.9, "ωB97M-V": 8.9}, "spread_in_decades": 1.1}, {"celsius": 400, "log10_per_second": {"r²SCAN+rVV10": 10.2, "HSE06-D3(BJ)": 9.9, "rev-vdW-DF2": 10.5, "RPBE": 7.8, "ωB97M-V": 9.5}, "spread_in_decades": 1.0}]}, {"of": "Backwards from the path's end over the saddle. The molecule can desorb instead, so this doesn't rank gases by how readily they react.", "rates": [{"celsius": 100, "log10_per_second": {"r²SCAN+rVV10": 8.5, "HSE06-D3(BJ)": 8.1, "rev-vdW-DF2": 8.5, "RPBE": null, "ωB97M-V": 6.4}, "spread_in_decades": 2.1}, {"celsius": 200, "log10_per_second": {"r²SCAN+rVV10": 9.3, "HSE06-D3(BJ)": 9.0, "rev-vdW-DF2": 9.3, "RPBE": null, "ωB97M-V": 7.6}, "spread_in_decades": 1.7}, {"celsius": 300, "log10_per_second": {"r²SCAN+rVV10": 9.8, "HSE06-D3(BJ)": 9.5, "rev-vdW-DF2": 9.8, "RPBE": null, "ωB97M-V": 8.4}, "spread_in_decades": 1.4}, {"celsius": 400, "log10_per_second": {"r²SCAN+rVV10": 10.2, "HSE06-D3(BJ)": 9.9, "rev-vdW-DF2": 10.2, "RPBE": null, "ωB97M-V": 9.0}, "spread_in_decades": 1.2}]}]}, "states": {"about": "All of these are r²SCAN+rVV10's, unless a key names another method. An atom's number is its place in the cell, and a bonded neighbour is any atom within about 1.3 times the sum of the covalent radii, which at a saddle can be a mere contact. Energies count from the surface before the step, with any arriving gas far away. An imaginary wavenumber is from DFT's curvature along a direction that the optimiser's model gave, so its size is a lower limit. Stiff vibrations are the harmonic ones above 1300 cm⁻¹, of the atoms around the reacting bonds alone. A slab's gap and edges are those of the whole thin slab at its k-points, surface states and underside included, so they aren't the material's own. Where a molecule has no bound empty level, its LUMO is a state of its box. The dipole is the whole cell's, and is positive where its positive end is on top.", "in_order": [{"state": "the surface before the step", "is": "a minimum", "energy_eV": 0.0, "lengths_Å": {"H95–I104": 7.15, "O94–H95": 0.97, "H98–O94": 3.26, "Hf101–I104": 2.7, "O96–H98": 0.98}, "stiff_vibrations_per_cm": [3461, 3572], "bonded_neighbours_Å": {"O94": "H95 0.97, Si72 1.59", "H95": "O94 0.97", "O96": "H98 0.98, Si72 1.66, Hf101 2.28", "H98": "O96 0.98", "Hf101": "O97 1.93, O96 2.28, I104 2.70, I103 2.71, I102 2.76", "I104": "Hf101 2.70"}, "bader_charges_e": {"O94": -1.5, "H95": 0.66, "O96": -1.47, "H98": 0.64, "Hf101": 2.31, "I104": -0.54}, "gap_eV": {"r²SCAN+rVV10": 3.69, "HSE06-D3(BJ)": 4.36}, "band_edges_from_the_vacuum_eV": {"r²SCAN+rVV10": {"highest_filled": -6.84, "lowest_empty": -3.15}, "HSE06-D3(BJ)": {"highest_filled": -7.24, "lowest_empty": -2.87}}, "dipole_e_Å": -1.03}, {"state": "the path's start", "is": "a minimum", "energy_eV": 0.1, "lengths_Å": {"H95–I104": 2.45, "O94–H95": 0.99, "H98–O94": 3.2, "Hf101–I104": 2.85, "O96–H98": 0.97}, "other_bonds_since_the_reactants": "O94–Hf101 formed, and O96–Hf101 parted"}, {"state": "the saddle", "is": "a saddle", "energy_eV": 0.57, "lengths_Å": {"H95–I104": 1.76, "O94–H95": 1.42, "H98–O94": 3.2, "Hf101–I104": 3.19, "O96–H98": 0.97}, "angles_deg": {"O94–H95–I104": 149, "Hf101–I104–H95": 51}, "imaginary_wavenumber_per_cm": 459, "stiff_vibrations_per_cm": [3694], "bonded_neighbours_Å": {"O94": "Si72 1.64, Hf101 2.02", "H95": "I104 1.76", "O96": "H98 0.97, Si72 1.62", "H98": "O96 0.97", "Hf101": "O97 1.91, O94 2.02, I102 2.69, I103 2.72, I104 3.19", "I104": "H95 1.76, Hf101 3.19"}, "bader_charges_e": {"O94": -1.46, "H95": 0.27, "O96": -1.47, "H98": 0.64, "Hf101": 2.37, "I104": -0.29}, "gap_eV": {"r²SCAN+rVV10": 4.13, "HSE06-D3(BJ)": 4.86}, "dipole_e_Å": -0.48, "other_bonds_since_the_reactants": "O94–Hf101 formed, and O96–Hf101 parted"}, {"state": "the path's end", "is": "a minimum", "energy_eV": 0.24, "lengths_Å": {"H95–I104": 1.63, "O94–H95": 3.07, "H98–O94": 3.2, "Hf101–I104": 3.4, "O96–H98": 0.97}, "stiff_vibrations_per_cm": [2210, 3706], "bonded_neighbours_Å": {"O94": "Si72 1.61, Hf101 1.92", "H95": "I104 1.63", "O96": "H98 0.97, Si72 1.63", "H98": "O96 0.97", "Hf101": "O97 1.91, O94 1.92, I102 2.71, I103 2.74, I104 3.40", "I104": "H95 1.63, Hf101 3.40"}, "bader_charges_e": {"O94": -1.48, "H95": 0.02, "O96": -1.47, "H98": 0.63, "Hf101": 2.39, "I104": 0.04}, "gap_eV": {"r²SCAN+rVV10": 4.51, "HSE06-D3(BJ)": 5.2}, "dipole_e_Å": -0.44, "other_bonds_since_the_reactants": "O94–Hf101 formed, and O96–Hf101 parted"}, {"state": "the surface after the step", "is": "a minimum", "lengths_Å": {"H98–O94": 3.2, "O96–H98": 0.97}, "stiff_vibrations_per_cm": [3699], "bonded_neighbours_Å": {"O94": "Si72 1.62, Hf101 1.91", "O96": "H98 0.97, Si72 1.63", "H98": "O96 0.97", "Hf101": "O97 1.90, O94 1.91, I102 2.70, I103 2.71"}, "bader_charges_e": {"O94": -1.46, "O96": -1.47, "H98": 0.64, "Hf101": 2.39}, "gap_eV": {"r²SCAN+rVV10": 4.7, "HSE06-D3(BJ)": 5.36}, "band_edges_from_the_vacuum_eV": {"r²SCAN+rVV10": {"highest_filled": -7.16, "lowest_empty": -2.45}, "HSE06-D3(BJ)": {"highest_filled": -7.57, "lowest_empty": -2.21}}, "dipole_e_Å": -0.4, "other_bonds_since_the_reactants": "O94–Hf101 formed, and O96–Hf101 parted"}, {"state": "the leaving gas", "is": "a molecule of HI", "lengths_Å": {"H95–I104": 1.61}, "stiff_vibrations_per_cm": [2319], "bonded_neighbours_Å": {"H95": "I104 1.61", "I104": "H95 1.61"}, "bader_charges_e": {"H95": -0.06, "I104": 0.06}, "homo_lumo_gap_eV": {"r²SCAN+rVV10": 5.62, "HSE06-D3(BJ)": 6.2}}]}, "structures": {"about": "Positions in Å of the reacting groups and the atoms that hold them, with the vacuum along +z. The slab is periodic in its plane, so two bonded atoms may be printed a cell apart. The minima and saddles are r²SCAN+rVV10's.", "the path's start": "Si72 8.62 5.61 14.50; O94 7.35 5.72 15.59; H95 6.90 6.59 15.61; O96 9.26 4.14 14.59; O97 7.02 3.05 16.00; H98 10.04 4.05 15.15; Hf101 5.81 4.43 16.59; I102 6.14 4.32 19.24; I103 3.51 3.13 15.91; I104 4.58 6.99 16.28", "the saddle": "Si72 8.59 5.63 14.50; O94 7.34 5.72 15.55; H95 6.51 6.84 15.80; O96 9.28 4.16 14.56; O97 7.10 2.95 16.07; H98 10.06 4.08 15.13; Hf101 6.10 4.49 16.57; I102 6.35 4.46 19.24; I103 3.68 3.73 15.57; I104 5.06 7.51 16.55", "the path's end": "Si72 8.60 5.63 14.50; O94 7.36 5.71 15.53; H95 6.13 8.49 15.97; O96 9.31 4.16 14.53; O97 7.11 2.92 16.09; H98 10.08 4.08 15.11; Hf101 6.23 4.56 16.57; I102 6.60 4.66 19.25; I103 3.72 4.05 15.61; I104 5.02 7.72 16.88"}, "run_times": ["search for the lowest product with the learned potential PET-MAD and D3(BJ), 2 runs (104 to 106 atoms): 320 to 856 s each on 16 vCPUs (AMD EPYC).", "first guesses at the step's saddles with the learned potential PET-MAD and D3(BJ), 2 runs (104 to 106 atoms): 471 to 779 s each on 16 vCPUs (AMD EPYC).", "relaxations with a learned potential, and not DFT, 2 runs (102 to 104 atoms): 23 to 45 s each on one shared H100.", "checks of the proposed structures with the learned potential PET-MAD and D3(BJ), 3 runs (104 to 106 atoms): 36 to 69 s each on 8 vCPUs (AMD EPYC, Intel Xeon).", "r²SCAN+rVV10 relaxation in our DFT code, with the learned potential PET-MAD choosing the steps, 11 runs (101 to 104 atoms): 30 to 100 s each on 16 vCPUs (AMD EPYC, Intel Xeon).", "r²SCAN+rVV10 single point in our DFT code, with a search for lower electronic states, 16 runs (101 to 104 atoms): 40 to 256 s each on 16 vCPUs (AMD EPYC, Intel Xeon).", "r²SCAN+rVV10 relaxation of a molecule in our DFT code, with the learned potential PET-MAD choosing the steps, 2 runs (2 to 5 atoms): 19 to 25 s each on 8 vCPUs (AMD EPYC).", "r²SCAN+rVV10 single point of a molecule in our DFT code, with a search for lower electronic states, 2 runs (2 to 5 atoms): 26 to 40 s each on 8 vCPUs (AMD EPYC, Intel Xeon).", "search for the step's paths with the learned potential PET-MAD and D3(BJ) (104 atoms): 4,134 s on 16 vCPUs (AMD EPYC).", "searches for saddles and their ends with a learned potential, and not DFT, 3 runs (104 atoms): 35 to 188 s each on one shared H100.", "turning groups about their bonds, with no energies: 2 s on 4 vCPUs (Intel Xeon).", "r²SCAN+rVV10 search for saddles and their ends in our DFT code, with the learned potential PET-MAD choosing the steps (104 atoms): 3,139 s on 16 vCPUs (Intel Xeon).", "rev-vdW-DF2 single point in our DFT code, with a search for lower electronic states, 2 runs (102 to 104 atoms): 34 to 35 s each on 16 vCPUs (AMD EPYC).", "RPBE single point in our DFT code, with a search for lower electronic states, 2 runs (102 to 104 atoms): 23 to 30 s each on 16 vCPUs (AMD EPYC).", "HSE06-D3(BJ) single point in our DFT code, with a search for lower electronic states, 2 runs (102 to 104 atoms): 12 to 13 s each on one H200.", "ωB97M-V single point in our DFT code, with a search for lower electronic states, 2 runs (102 to 104 atoms): 24 to 25 s each on one H200.", "rev-vdW-DF2 single point of a molecule in our DFT code, with a search for lower electronic states (2 atoms): 17 s on 8 vCPUs (Intel Xeon).", "RPBE single point of a molecule in our DFT code, with a search for lower electronic states (2 atoms): 32 s on 8 vCPUs (Intel Xeon).", "HSE06-D3(BJ) single point of a molecule in our DFT code, with a search for lower electronic states (2 atoms): 44 s on 8 vCPUs (Intel Xeon).", "ωB97M-V single point of a molecule in our DFT code, with a search for lower electronic states (2 atoms): 117 s on 8 vCPUs (Intel Xeon).", "rev-vdW-DF2 single points on 3 structures in our DFT code, with a search for lower electronic states (104 atoms): 120 s on 16 vCPUs (AMD EPYC).", "RPBE single points on 3 structures in our DFT code, with a search for lower electronic states (104 atoms): 129 s on 16 vCPUs (AMD EPYC).", "HSE06-D3(BJ) single points on 3 structures in our DFT code, with a search for lower electronic states (104 atoms): 41 s on one H200.", "ωB97M-V single points on 3 structures in our DFT code, with a search for lower electronic states (104 atoms): 70 s on one H200.", "r²SCAN+rVV10 force constants by finite differences in our DFT code, 4 runs (102 to 104 atoms): 408 to 560 s each on 16 vCPUs (AMD EPYC, Intel Xeon).", "r²SCAN+rVV10 force constants by finite differences in our DFT code (2 atoms): 41 s on 8 vCPUs (Intel Xeon)."]}